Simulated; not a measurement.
{"material": "amorphous Ta₅₉Sc₂₃Ti₁₃La₅ oxide", "family": "amorphous high-κ oxides", "design": {"base": "Ta", "second": "La", "second_percent": 5, "third": "Ti", "third_percent": 13, "fourth": "Sc", "fourth_percent": 23, "nitrogen": 0}, "nominal_atomic_percent": {"La": 1.58, "O": 68.3, "Sc": 7.29, "Ta": 18.7, "Ti": 4.12}, "method": "The learned potential PET-MAD-S 1.6 cooled 6 melts of about 100 atoms (starting temperature 3900 to 4400 K) at 87 to 96 K/ps, with its pressure corrected to DFT's, to 45% of their starting temperature, and then to 300 K in a few ps. r²SCAN+rVV10 then relaxed each glass's atoms and volume at 0 K. Springs kept the hot anions from pairing. So fast a quench leaves more disorder than a real glass has, and the composition may really crystallise or unmix. VASP then calculated the cells in r²SCAN+rVV10 at one k-point, without spin. A learned potential proposes how the ions follow a strain or a field, and directions in which it slides are pinned. That can leave one cell's modulus a fifth too high. The moduli are Voigt's averages, an upper bound. Neighbours are counted within 1.32 times the cation's usual distance to its three nearest anions, and their means are over the cations. The mean bond length averages each kind of bond's median. The formation energy is from the elements' crystals and molecules, with no correction. The electrons' responses are plain r²SCAN's. The spectrum is of independent electrons on a finer mesh, with the empty bands raised by HSE06's shift. Tauc's line is fitted where α is 30,000 to 200,000 per cm, and no gap is given where it ends well below the cells' lowest transitions. The index is at 633 nm, from ε∞ in a finite field, with that spectrum's dispersion.", "check_against_measurements": {"summary": "Against measurements on dense films and bulk glasses of oxides and oxynitrides, this method's mean error, and its root-mean-square error in a change, were: density 1% low and 5% (45 cases); Young's modulus 18% low and 21% (29 cases); index 1% high and 3% (34 cases); dielectric constant κ 3% low and 37% (76 cases); Tauc gap 13% low and 23% (31 cases, and 1 with no value). Over amorphous materials of all sorts, they were 1% high and 2% for 50 bond lengths, and 1% high and 13% for 53 coordination numbers. No formation energy or thermal conductivity was compared.", "properties": {"density": {"bar": "met", "least_change_taken_as_resolved": "12%"}, "Young's modulus": {"bar": "missed, with an error in a change of 21% (23% among films), against a bar of 11% and 64% for predicting no change", "least_change_taken_as_resolved": "26%"}, "refractive index": {"bar": "missed, with an error in a change of 4.1% among films, against a bar of 3.5% and 19% for predicting no change", "least_change_taken_as_resolved": "7%"}, "dielectric constant κ": {"bar": "missed, with an error in a change of 37% (45% among films), against a bar of 15% and 90% for predicting no change", "least_change_taken_as_resolved": "57%"}, "Tauc gap": {"bar": "missed, with an error in a change of 23%, against a bar of 9% and 39% for predicting no change", "least_change_taken_as_resolved": "26%"}, "mean bond length": {"bar": "missed, with an error in a change of 2.7% among films, against a bar of 2% and 22% for predicting no change", "least_change_taken_as_resolved": "4%"}, "mean coordination number": {"bar": "missed, with an error in a change of 13% (15% among films), against a bar of 10% and 69% for predicting no change", "least_change_taken_as_resolved": "17%"}}}, "density_g_per_cm3": {"mean": 6.661, "standard_error": 0.053, "cells": 6}, "youngs_modulus_gpa": {"mean": 105.264, "standard_error": 5.077, "cells": 6}, "refractive_index": {"mean": 2.144, "standard_error": 0.016, "cells": 4}, "static_dielectric_constant": {"mean": 21.203, "standard_error": 0.378, "cells": 4}, "tauc_gap_ev": {"mean": 4.467, "standard_error": 0.069, "cells": 4}, "mean_coordination": {"mean": 5.838, "standard_error": 0.053, "cells": 6}, "mean_bond_length_angstrom": {"mean": 2.031, "standard_error": 0.007, "cells": 6}, "formation_energy_ev_per_atom": {"mean": -3.255, "standard_error": 0.006, "cells": 6}, "neighbours": {"La": {"O": {"number": 7.556, "median_distance_angstrom": 2.531}}, "O": {"La": {"number": 0.165, "median_distance_angstrom": 2.531}, "Sc": {"number": 0.638, "median_distance_angstrom": 2.115}, "Ta": {"number": 1.583, "median_distance_angstrom": 1.971}, "Ti": {"number": 0.32, "median_distance_angstrom": 1.898}}, "Sc": {"O": {"number": 5.977, "median_distance_angstrom": 2.115}}, "Ta": {"O": {"number": 5.77, "median_distance_angstrom": 1.971}}, "Ti": {"O": {"number": 5.28, "median_distance_angstrom": 1.898}}}, "spectrum": {"note": "Near and below the gap it includes the defect states that so fast a quench leaves.", "photon_energy_ev": [3.5, 4.0, 4.5, 5.0, 5.5, 6.0, 6.5, 7.0, 7.5], "epsilon_2": [0.0, 0.0, 0.032, 0.535, 1.717, 3.505, 5.041, 5.833, 5.781]}, "notes_on_the_results": {"remarks": ["HSE06's highest filled and lowest empty levels at Γ, which may be a defect's, lie 4.34, 4.39, 4.51, 4.26 eV apart in the cells. It puts the six levels on each side of the gap 1.16 eV further apart, on average, than r²SCAN does.", "Tauc's line is fitted to the cells' mean r²SCAN spectrum of independent electrons, raised by that much, where α is 30,000 to 200,000 cm⁻¹. α first reaches 10,000 cm⁻¹ at 4.70 eV and 100,000 cm⁻¹ at 5.30 eV.", "The cells' own indices are 2.133, 2.153, 2.107, 2.181, and those cells' mean density is 6.678 g/cm³."]}, "run_times": ["melt and quench on the learned potential PET-MAD-S 1.6 (with VASP's single points, to correct its pressure), 6 runs (98 to 101 atoms): 7,639 to 9,017 s each on 4 vCPUs (AMD EPYC, Intel Xeon).", "r²SCAN+rVV10 relaxation in VASP, 6 runs (98 to 101 atoms): 334 to 2,872 s each on 16 vCPUs (AMD EPYC, Intel Xeon).", "r²SCAN response to a field in VASP, 4 runs (98 to 101 atoms): 1,508 to 5,208 s each on 16 vCPUs (AMD EPYC, Intel Xeon).", "r²SCAN+rVV10 force constants in VASP, 4 runs (98 to 101 atoms): 597 to 825 s each on 16 vCPUs (AMD EPYC, Intel Xeon).", "r²SCAN+rVV10 elastic constants in VASP, 6 runs (98 to 101 atoms): 1,102 to 2,234 s each on 16 vCPUs (AMD EPYC, Intel Xeon).", "HSE06 levels in VASP, 4 runs (98 to 101 atoms): 223 to 438 s each on 16 vCPUs (AMD EPYC, Intel Xeon).", "r²SCAN optical spectrum in VASP, 4 runs (98 to 101 atoms): 1,031 to 1,161 s each on 16 vCPUs (AMD EPYC).", "r²SCAN response to a field in VASP (again, by damped steps, as the Born charges had missed their sum rule) (101 atoms): 2,046 s on 16 vCPUs (Intel Xeon)."]}